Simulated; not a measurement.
{"formula": "Cu4FeGe2S7", "space_group": "C2", "property": "core-level shift in X-ray photoemission", "of": {"line": "S 2p", "reference": "2H-TaS₂, in space group 194"}, "method": {"name": "r²SCAN without spin–orbit coupling, with a core electron taken out of one atom in a supercell of 56 atoms, and the valence electrons relaxed (ΔSCF). Our own script subtracts the reference crystal's result", "program": "VASP 6.6.1, with our DFT code and pydefect 0.10.1 for a charged supercell's images", "known_error": "Our only tests on magnets were ten lines of Fe, Co, Ni, NiO, Co₃Sn₂S₂, CuBi₂O₄ and VN (to which r²SCAN gives moments), of which divalent Cu's lay 1.5 eV below the measured one, and the others from 0.7 below to 0.4 above, while in ionic oxides without moments most lines were about 1 eV too high."}, "notes": ["The spins were started in the crystal's antiferromagnetic order. The reference, 2H-TaS₂, is calculated with no moments allowed, so any shift includes what the moments themselves do.", "The hole leaves the supercell charged. The screening part includes a correction of +0.18 eV for its periodic images, with the electrons' permittivity of 11.0 to 12.1 that our DFT code gives in PBEsol+U.", "Counted from the valence band's top, as the known error's measurements of such crystals are too, a shift tells as much of that top as of the atom's charge. Counted from the Fermi level, as most spectra are, the line would lie higher by up to that top's real distance from the conduction band. The top is r²SCAN's, whose error differs between kinds of state, so a small shift between two crystals with unlike tops may be the functional's.", "The sites of S are numbered as the structure lists them, and a value without a site is the mean over its atoms.", "A positive shift is a higher binding energy than the reference's. The initial-state part is from the level's depth in the ground state, and the screening part is positive where the hole is screened less well than in the reference. Satellites, vibrations and surfaces are left out.", "The level's depth is from the crystal's own cell, and the screening part from two runs of the supercell with the same settings, with the hole and without. There the hole's atom is a species of its own, and the others may have softer PAW files.", "The reference was calculated at its measured structure.", "The remaining notes are on the crystal's structure and ground state.", "r²SCAN can choose the wrong magnetic order, or give one to a crystal that really has none."], "caution": "The crystal's structure or ground state is in some doubt; see the notes after the results.", "values": {"binding_energy_from_the_valence_band_top_eV": 162.24, "binding_energy_shift_eV": 1.43, "initial_state_part_eV": 1.08, "screening_part_eV": 0.35, "binding_energy_from_the_valence_band_top_by_site_eV": {"S1": 162.64, "S2": 162.21, "S3": 162.21, "S4": 162.11}, "binding_energy_shift_by_site_eV": {"S1": 1.83, "S2": 1.4, "S3": 1.4, "S4": 1.3}, "initial_state_part_by_site_eV": {"S1": 1.6, "S2": 1.04, "S3": 1.03, "S4": 0.91}, "screening_part_by_site_eV": {"S1": 0.23, "S2": 0.37, "S3": 0.36, "S4": 0.39}, "counted_from": "the valence band's top", "reference_counted_from": "the Fermi level"}, "structure": {"cell": {"a": 11.708, "b": 5.315, "c": 8.343, "beta": 98.55}, "sites": [["Cu", "4c", 0.1422, 0, 0.4335], ["Cu", "4c", 0.2118, 0.5029, 0.1429], ["Fe", "2a", 0, 0.0105, 0], ["Ge", "4c", 0.0754, 0.5195, 0.7167], ["S", "2b", 0, 0.2617, 0.5], ["S", "4c", 0.0705, 0.7556, 0.2168], ["S", "4c", 0.1445, 0.2593, 0.9229], ["S", "4c", 0.2171, 0.7508, 0.6444]], "relaxed_in": "r²SCAN", "starting_structure": "a calculated one from the Open Quantum Materials Database"}, "ground_state": {"method": "r²SCAN", "program": "our DFT code", "energy_above_hull_meV_per_atom": 0, "magnetic_order": "antiferromagnetic"}, "notes_on_the_results": {"notes": ["The remaining notes are on the crystal's structure and ground state.", "Without a U, the gap in r²SCAN of a compound with moments on an open d shell can be several times too narrow."]}, "run_times": {"this_property": ["Our DFT code, PBEsol+U DFPT permittivity and Born charges with their ground state (28 atoms, 72 k-points, 240-point k-mesh for the density and further k-points of its own for the field's response, spin-polarised): 10 min on 32 vCPUs (Intel Xeon).", "pydefect, image-charge correction: 2 s on 4 vCPUs (Intel Xeon).", "Its runs, timed or not, include those on its reference."]}}